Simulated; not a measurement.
{"material": "amorphous SiO₂/largely crystalline HfO₂ with an oxide layer of 75% Al and 25% B", "family": "dipole layers between amorphous silica and largely crystalline hafnia", "design": {"dopant": "Al", "codopant": "B", "share": 25}, "added_cations_1e14_per_cm2": {"Al": 5.44, "B": 1.81}, "method": "Learned potentials made this structure. NEP89 quenched the two films, and PET-MAD relaxed them, and then, with every mass set to 25 u, melted the middle of the stack at 5000 K, held it at 3200 K for 4.5 ps, cooled it to 1400 K in 9 ps and then to 100 K, and relaxed it. r²SCAN at 500 eV (PAW, Γ point, dipole correction) then relaxed it for up to 12 steps, towards 0.12 eV/Å. Atoms tagged 0 stayed where the potentials put them, and those tagged 2 moved as one body. The undoped stacks' and crystalline oxides' values were calculated beforehand in the DFT code, with the same PAW files. A threshold shift is the vacuum step of a blank, which is the same stack with a layer of HfO₂, less this stack's.", "check_against_measurements": "This method missed its check: for six elements, differences between mean shifts were 0.32 V off, where 0.25 was allowed and predicting no change gives 0.44. That supports a large change's direction, and not its size. The other quantities are unchecked. Measured with Al alone, in other stacks: +40 mV for each 10¹⁴/cm² (Suarez-Segovia et al., IEEE Electron Device Letters), and +0.12 V for 0.56 nm of its oxide (Zheng et al., IEEE Transactions on Electron Devices, 2022). No measured shift was compared for B.", "limits": "There is no silicon channel, gate metal or fixed charge, and the layer was put at the interface by hand. The potentials have no explicit long-range electrostatics. PET-MAD's energies favour large dipoles more than r²SCAN's do, so it probably exaggerates differences between layers. The slab's free faces can set its gap. The melt's height is fixed by an assumed volume for each oxide, which the added thickness mostly repeats.", "note": "This is one small glass. Its step scatters from glass to glass by 0.6 to 1.2 V, depending on the layer, so only the mean of many is a prediction. A state's shares are as the DFT code divides it among the atoms, and another division would give other shares.", "zero_of_the_shifts": "The blank only adds HfO₂ to HfO₂, which should shift nothing, yet its vacuum step lies 0.26 ± 0.05 V from that of the stack with no layer, for an unknown cause. So the zero of these shifts is unsure by about that much, and those from the blank were mostly more negative than the measured ones.", "threshold_shift_of_all_cells_V": {"mean": 0.13, "standard_error": 0.077, "cells": 128, "mean_from_the_stack_with_no_layer": 0.394}, "r2SCAN": {"vacuum_step_hafnia_less_silica_eV": -2.743, "slab_gap_eV": 3.881, "highest_filled_state_shares": {"Si": 0.02, "O": 0.96, "Hf": 0.0, "Al": 0.02, "B": 0.0}, "lowest_empty_state_shares": {"Si": 0.0, "O": 0.41, "Hf": 0.59, "Al": 0.0, "B": 0.0}, "threshold_shift_V": 0.438, "largest_force_left_eV_per_angstrom": 0.12, "dopants": {"Al": {"effective_coordination_number": 4.33, "oxygen_bond_angstrom": 1.828, "share_of_its_oxygens_on_Si": 0.5, "share_of_its_oxygens_on_Hf": 0.5}, "B": {"effective_coordination_number": 3.43, "oxygen_bond_angstrom": 1.428, "share_of_its_oxygens_on_Si": 0.71, "share_of_its_oxygens_on_Hf": 0.14}}, "Si_O_Si_bridges": 36, "oxygens_on_one_Si": 24, "O_O_bonds": 0}, "structure_from_the_learned_potentials": {"cell_angstrom": [10.5, 10.5, 29.0], "elements": "Si O Si Si Si O O Si O O Si O O O O O Si O Si O O O O Si O Si Si O O O O Si O O O Si Si Si O O O Si Si Si Si O Si O O O O O O Si O O Si O O O O O O O O O Si O O Si O O Hf Hf O O O O Hf O Hf O O O O O O O Hf O O O O Hf Hf O O O Hf Hf O O Hf Hf O O O Hf O O O O O O O Hf Hf O Hf O O O O O O O O Hf O Hf O Hf Hf O O Hf O Hf O Hf O Hf Hf O O O Al O O Al Al O Al Al O O B O O O B Al O O", "tags": "00010100000110000111010101100011010000111011011010101100001101001110101121222121112211121121222212212221221122112221221111221112121121122122111111111111111111111111", "positions_angstrom": [[4.517, 4.554, 6.472], [3.075, 4.313, 7.165], [4.161, 9.939, 6.489], [9.32, 7.877, 16.15], [8.043, 7.101, 6.555], [4.235, 0.624, 10.517], [4.951, 3.144, 5.816], [3.866, 0.668, 8.97], [1.1, 3.578, 8.832], [8.564, 9.489, 8.921], [5.426, 1.963, 6.833], [9.284, 10.41, 11.313], [10.164, 6.792, 15.318], [9.339, 2.092, 8.56], [1.422, 2.11, 6.725], [8.844, 5.83, 5.958], [1.598, 0.598, 7.306], [8.811, 4.044, 13.053], [0.523, 1.959, 14.146], [8.088, 0.264, 13.599], [9.036, 8.365, 6.617], [3.43, 5.598, 11.459], [6.899, 2.22, 7.398], [8.208, 7.798, 12.664], [2.257, 0.732, 8.784], [5.018, 5.795, 11.421], [8.133, 9.597, 10.47], [7.51, 6.721, 8.052], [4.508, 1.939, 8.186], [8.569, 0.456, 6.663], [9.469, 1.968, 17.749], [8.712, 2.028, 16.324], [5.689, 4.797, 7.579], [4.082, 3.553, 15.874], [2.621, 10.382, 6.27], [6.006, 6.187, 8.351], [9.541, 4.578, 6.674], [8.461, 1.982, 7.179], [5.276, 7.04, 12.505], [5.626, 6.131, 9.924], [6.654, 10.204, 10.807], [9.264, 9.726, 7.453], [3.081, 3.388, 14.52], [0.152, 3.912, 18.827], [1.624, 3.633, 7.279], [7.763, 0.735, 16.209], [9.461, 10.244, 12.928], [5.227, 0.574, 6.018], [5.888, 4.542, 11.982], [0.638, 4.596, 6.415], [0.571, 5.466, 12.234], [5.017, 7.252, 7.63], [7.56, 3.241, 16.508], [5.359, 0.296, 11.625], [9.304, 4.631, 8.307], [4.519, 5.859, 5.481], [5.155, 7.275, 6.004], [0.322, 10.137, 7.498], [4.66, 9.88, 12.773], [9.809, 2.277, 15.183], [6.736, 7.377, 5.62], [9.135, 4.4, 18.381], [4.384, 8.617, 5.583], [4.37, 9.854, 8.129], [9.515, 8.599, 13.217], [9.773, 3.629, 10.737], [10.188, 4.119, 12.239], [8.979, 3.137, 6.157], [6.249, 3.235, 14.154], [10.008, 3.449, 9.192], [0.591, 2.913, 12.869], [7.618, 6.317, 13.031], [3.756, 2.873, 21.999], [3.5, 3.552, 17.902], [8.999, 1.462, 21.514], [3.758, 1.5, 23.473], [2.008, 3.991, 21.697], [5.242, 1.048, 15.468], [0.257, 2.876, 21.994], [7.38, 2.558, 19.741], [5.502, 1.2, 19.349], [3.706, 7.7, 19.845], [5.504, 1.462, 21.513], [3.754, 6.76, 23.444], [5.949, 6.399, 14.746], [1.42, 7.279, 17.677], [0.374, 5.31, 19.702], [2.011, 9.247, 21.685], [7.183, 9.055, 18.13], [2.277, 9.859, 17.928], [7.256, 4.321, 23.517], [3.797, 5.347, 18.863], [3.753, 4.318, 23.519], [0.259, 8.13, 21.965], [5.504, 5.469, 23.083], [9.004, 3.988, 21.702], [7.147, 0.057, 19.596], [3.762, 9.556, 23.503], [9.009, 0.206, 23.091], [0.445, 9.07, 18.282], [5.504, 3.988, 21.707], [0.258, 4.321, 23.512], [7.259, 8.127, 21.969], [5.388, 6.584, 19.364], [0.255, 6.76, 23.437], [5.502, 6.716, 21.491], [3.671, 2.674, 19.801], [8.932, 6.263, 19.393], [5.513, 9.245, 21.688], [2.008, 6.72, 21.487], [2.477, 4.793, 14.129], [7.24, 7.782, 19.77], [7.253, 1.502, 23.474], [0.26, 9.558, 23.503], [0.258, 1.502, 23.464], [6.755, 10.107, 14.875], [3.76, 8.128, 21.967], [7.253, 6.761, 23.445], [1.643, 7.603, 15.515], [2.608, 9.463, 15.113], [1.488, 3.875, 17.904], [9.04, 9.806, 18.311], [9.0, 6.717, 21.488], [7.263, 9.557, 23.508], [2.472, 7.484, 13.524], [0.038, 9.003, 16.256], [5.779, 7.432, 17.587], [2.008, 5.469, 23.076], [3.976, 0.066, 19.953], [7.253, 2.874, 22.0], [0.157, 2.672, 19.871], [9.062, 1.002, 19.464], [9.006, 5.468, 23.078], [3.236, 1.561, 17.593], [6.988, 5.28, 19.118], [5.511, 0.206, 23.092], [2.012, 1.464, 21.511], [2.081, 6.523, 19.355], [9.008, 9.246, 21.686], [2.011, 0.206, 23.089], [0.229, 7.802, 19.872], [2.358, 0.911, 19.434], [3.788, 10.386, 16.531], [4.989, 8.888, 15.256], [5.882, 1.653, 12.377], [0.46, 0.128, 19.649], [7.349, 3.694, 18.34], [5.466, 10.171, 17.751], [4.019, 2.736, 13.362], [3.721, 8.792, 13.784], [5.035, 7.216, 15.972], [0.269, 0.442, 13.575], [2.232, 5.834, 12.709], [5.805, 2.732, 15.914], [6.921, 8.399, 13.539], [3.362, 6.848, 16.105], [5.36, 2.596, 13.215], [5.595, 2.907, 17.862], [1.966, 2.212, 14.897], [9.004, 7.31, 17.706], [6.254, 7.028, 13.54], [7.19, 4.518, 13.132], [8.113, 8.072, 11.083], [7.843, 8.638, 16.009]]}, "structure_after_r2SCAN": {"cell_angstrom": [10.5, 10.5, 29.0], "elements": "Si O Si Si Si O O Si O O Si O O O O O Si O Si O O O O Si O Si Si O O O O Si O O O Si Si Si O O O Si Si Si Si O Si O O O O O O Si O O Si O O O O O O O O O Si O O Si O O Hf Hf O O O O Hf O Hf O O O O O O O Hf O O O O Hf Hf O O O Hf Hf O O Hf Hf O O O Hf O O O O O O O Hf Hf O Hf O O O O O O O O Hf O Hf O Hf Hf O O Hf O Hf O Hf O Hf Hf O O O Al O O Al Al O Al Al O O B O O O B Al O O", "tags": "00010100000110000111010101100011010000111011011010101100001101001110101121222121112211121121222212212221221122112221221111221112121121122122111111111111111111111111", "positions_angstrom": [[4.517, 4.554, 6.472], [3.075, 4.313, 7.165], [4.161, 9.939, 6.489], [9.883, 7.219, 15.955], [8.043, 7.101, 6.555], [4.328, 0.544, 10.502], [4.951, 3.144, 5.816], [3.866, 0.668, 8.97], [1.1, 3.578, 8.832], [8.564, 9.489, 8.921], [5.426, 1.963, 6.833], [9.439, 10.257, 11.254], [10.68, 6.139, 15.094], [9.339, 2.092, 8.56], [1.422, 2.11, 6.725], [8.844, 5.83, 5.958], [1.598, 0.598, 7.306], [9.022, 3.82, 13.238], [0.87, 1.571, 13.941], [8.547, -0.133, 13.635], [9.036, 8.365, 6.617], [3.677, 5.182, 11.419], [6.899, 2.22, 7.398], [8.607, 7.503, 12.378], [2.257, 0.732, 8.784], [5.237, 5.494, 11.404], [8.242, 9.483, 10.45], [7.51, 6.721, 8.052], [4.508, 1.939, 8.186], [8.569, 0.456, 6.663], [10.057, 1.389, 17.602], [9.196, 1.431, 16.226], [5.689, 4.797, 7.579], [4.444, 3.022, 15.773], [2.621, 10.382, 6.27], [6.006, 6.187, 8.351], [9.541, 4.578, 6.674], [8.461, 1.982, 7.179], [5.479, 6.772, 12.578], [5.743, 6.032, 9.949], [6.735, 9.945, 10.764], [9.264, 9.726, 7.453], [3.388, 3.038, 14.452], [0.646, 3.209, 18.645], [1.624, 3.633, 7.279], [8.292, 0.096, 16.264], [9.842, 9.908, 12.786], [5.227, 0.574, 6.018], [6.152, 4.313, 12.012], [0.638, 4.596, 6.415], [0.762, 5.133, 12.205], [5.017, 7.252, 7.63], [8.029, 2.618, 16.385], [5.441, 0.024, 11.558], [9.304, 4.631, 8.307], [4.519, 5.859, 5.481], [5.155, 7.275, 6.004], [0.322, 10.137, 7.498], [4.787, 9.487, 12.602], [10.192, 1.742, 15.034], [6.736, 7.377, 5.62], [9.637, 3.746, 18.228], [4.384, 8.617, 5.583], [4.37, 9.854, 8.129], [9.936, 8.246, 12.933], [9.741, 3.541, 10.754], [10.293, 3.846, 12.261], [8.979, 3.137, 6.157], [6.53, 2.852, 14.114], [10.008, 3.449, 9.192], [0.738, 2.582, 12.715], [7.932, 6.039, 12.554], [4.33, 2.142, 21.815], [3.982, 2.847, 17.784], [9.574, 0.731, 21.33], [4.332, 0.77, 23.29], [2.583, 3.26, 21.513], [5.733, 0.485, 15.346], [0.832, 2.146, 21.811], [7.92, 1.86, 19.552], [6.09, 0.481, 19.155], [4.251, 6.982, 19.668], [6.079, 0.732, 21.329], [4.328, 6.03, 23.261], [6.656, 5.8, 14.463], [2.014, 6.541, 17.504], [0.892, 4.6, 19.544], [2.586, 8.517, 21.501], [7.792, 8.38, 17.942], [2.892, 9.105, 17.796], [7.831, 3.59, 23.334], [4.368, 4.644, 18.702], [4.327, 3.588, 23.336], [0.834, 7.4, 21.782], [6.079, 4.738, 22.899], [9.579, 3.257, 21.519], [7.735, -0.639, 19.412], [4.337, 8.826, 23.32], [9.584, -0.524, 22.907], [1.037, 8.349, 18.103], [6.079, 3.258, 21.524], [0.833, 3.59, 23.328], [7.834, 7.397, 21.786], [5.942, 5.921, 19.161], [0.83, 6.03, 23.253], [6.076, 5.985, 21.307], [4.222, 1.932, 19.645], [9.488, 5.595, 19.209], [6.088, 8.515, 21.504], [2.583, 5.99, 21.303], [2.697, 4.454, 14.151], [7.813, 7.098, 19.591], [7.828, 0.772, 23.291], [0.835, 8.828, 23.32], [0.833, 0.771, 23.281], [7.261, 9.582, 14.852], [4.335, 7.398, 21.783], [7.828, 6.03, 23.262], [2.224, 6.86, 15.325], [3.167, 8.745, 15.002], [2.0, 3.239, 17.746], [9.647, 9.127, 18.137], [9.575, 5.986, 21.304], [7.838, 8.827, 23.325], [2.81, 6.976, 13.331], [0.631, 8.306, 16.095], [6.402, 6.733, 17.375], [2.582, 4.738, 22.892], [4.596, -0.669, 19.769], [7.828, 2.144, 21.817], [0.703, 1.979, 19.705], [9.657, 0.312, 19.272], [9.58, 4.738, 22.894], [3.712, 0.864, 17.419], [7.506, 4.601, 18.975], [6.086, -0.524, 22.908], [2.587, 0.734, 21.328], [2.636, 5.76, 19.175], [9.583, 8.515, 21.502], [2.586, -0.524, 22.906], [0.794, 7.087, 19.688], [2.954, 0.154, 19.272], [4.315, 9.678, 16.365], [5.563, 8.267, 15.084], [6.103, 1.285, 12.366], [1.041, -0.576, 19.467], [7.849, 3.038, 18.199], [6.054, 9.481, 17.539], [4.304, 2.532, 13.223], [4.228, 8.114, 13.522], [5.674, 6.589, 15.753], [0.711, 0.059, 13.334], [2.435, 5.371, 12.602], [6.227, 2.169, 15.791], [7.358, 8.032, 13.373], [4.019, 6.197, 15.863], [5.635, 2.272, 13.154], [6.072, 2.267, 17.702], [2.292, 1.839, 14.698], [9.565, 6.648, 17.517], [6.745, 6.684, 13.296], [7.383, 4.331, 13.285], [8.366, 7.914, 10.867], [8.427, 8.013, 15.823]]}, "run_times": ["melt and quench of 2 cells with the learned potential PET-MAD, 64 runs (164 atoms): 2,180 to 7,327 s each on 4 vCPUs (AMD EPYC, Intel Xeon).", "r²SCAN relaxation, 128 runs (164 atoms): 112 to 1,046 s each on 16 vCPUs (AMD EPYC, Intel Xeon).", "HSE06 single point, 4 runs (164 atoms): 366 to 703 s each on 16 vCPUs (AMD EPYC)."]}